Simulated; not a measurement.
{"formula": "Cs2Mg2BiSb", "space_group": "P4mm", "property": "Mössbauer parameters", "of": {"nucleus": "121Sb"}, "method": {"name": "r²SCAN+rVV10", "program": "dft", "known_error": "In our tests its isomer shifts missed 16 measured ones by 0.5 mm/s on average, and its quadrupole couplings missed 83 measured ones of various elements, three of them Sb's, by 10% in the median."}, "notes": ["The parameters are for atoms at rest. Velocities are for the γ ray of 37.13 keV. The coupling is eQVzz, for the ground level's tabulated quadrupole moment Q of −543 mb (Stone, IAEA, INDC(NDS)-0833, 2021).", "The isomer shift is against InSb, from the density at the nucleus by a straight line that is fitted to the measured shifts of 16 sites. In our tests that line put InSb itself at +0.47 mm/s, and not at zero. How well it ranks similar crystals hasn't been tested.", "Spin–orbit coupling is left out, which can move the gradients at and beside Bi and Sb. In our tests it moved some heavy elements' by next to nothing, and Bi's in Bi₂Se₃ by over half.", "The remaining notes are on the crystal's structure and ground state.", "The ground state's two gaps alone don't show whether spin–orbit coupling has inverted the bands.", "Without spin–orbit coupling, the gap in r²SCAN+rVV10 of a compound of Pb, Bi or Po can be far wider than the real one, as it is in PbTe and Bi₂Te₃.", "With spin–orbit coupling a gap in r²SCAN+rVV10 is usually too narrow, unless the bands are inverted, so it needn't be nearer the real one than the gap without."], "values": {"sites": {"Sb": {"isomer_shift_mm_per_s": 1.11, "quadrupole_coupling_mm_per_s": 0.43, "Vzz_1e21_V_per_m2": -0.98, "asymmetry": 0, "Vzz_axis": "along c"}}}, "structure": {"cell": {"a": 4.952, "c": 8.952}, "sites": [["Cs", "1a", 0, 0, 0], ["Cs", "1b", 0.5, 0.5, 0.2835], ["Mg", "2c", 0.5, 0, 0.6463], ["Bi", "1a", 0, 0, 0.46], ["Sb", "1b", 0.5, 0.5, 0.8235]], "relaxed_in": "r²SCAN+rVV10", "starting_structure": "a calculated one from the Open Quantum Materials Database"}, "ground_state": {"method": "r²SCAN+rVV10", "program": "dft", "energy_above_hull_meV_per_atom": 1, "magnetic_order": "none"}, "notes_on_the_results": {"notes": ["By Löwdin's projections, Sb's valence shell holds 1.69 s and 4.51 p electrons, of which the p orbital along the axis of Vzz holds 1.52 electrons, and the two across it 1.49 each on average. These counts move charge from anions to cations, so they compare only between sites with like neighbours, and to about 0.03 electron. In our tests an imbalance of under 0.2 electron followed the gradient poorly. In a few test crystals an s electron was worth about −19 mm/s of shift, and a p electron +1."]}, "run_times": {"this_property": ["r²SCAN+rVV10 single point with electric field gradients (6 atoms, 192 k-points): 12 s on 4 vCPUs (Intel Xeon).", "r²SCAN+rVV10 single point (6 atoms, 192 k-points): 27 s on 4 vCPUs (Intel Xeon).", "Together these used 2.6 vCPU-minutes."]}}